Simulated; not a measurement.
{"formula": "TlFeBr3", "space_group": "Pnma", "property": "phonon spectrum", "method": {"name": "harmonic phonons by finite displacements in r²SCAN+U+rVV10", "program": "The DFT code for the forces and phonopy 4.13 for the interpolation, with our own scripts for the force constants and sums", "known_error": "In our tests of r²SCAN on magnetic insulators, mostly with a U, the highest optical frequency at Γ, without any longitudinal shift, was typically 1% from the measured one and at worst 35% (17 crystals), and the entropy, which lacks the spins' part, up to 22% too low (4)."}, "notes": ["The force constants are from frozen waves at 8 distinct wavevectors, on a superlattice that is at least 7 Å across.", "The LO–TO splitting is from Born charges and ε∞ found by perturbation theory with PBEsol+U, on the crystal as relaxed in PBEsol+U, with a U of 3.5 eV on Fe, so the longitudinal modes and the highest frequency are less sure than the rest.", "The optical frequencies at Γ are without the shift of the longitudinal modes.", "On a superlattice under 10 Å across the displacements may be off by 5% or more, since it has few of the long waves on which they rest.", "The sums over the modes are given whether or not the crystal survives to each temperature, and leave out anharmonicity, thermal expansion and the spins' part.", "An instability between the calculated wavevectors could be missed, as could a weak one to a uniform strain.", "The Debye temperature is that of a Debye spectrum with the same mean frequency, and can lie far from the usual one, which rests on the sound waves.", "The dispersion's lines are in the reciprocal axes of the conventional cell, and run from Γ up to the wave that doubles the primitive cell. A point with * is interpolated, which is least sure for the lowest branches, and can make a real mode imaginary. At ζ = 0 the longitudinal modes have their shift for that direction. On a superlattice under 10 Å across, a low mode with * can be off by half or more, as one was in our test of HfVGe.", "Wavevectors q are in the reciprocal axes of the conventional cell.", "The vibrations are calculated without spin–orbit coupling, which can shift them with such heavy atoms.", "The remaining notes are on the crystal's structure and ground state.", "In our tests on five chlorides and bromides, the gap in r²SCAN with a U was up to 1.5 eV too narrow.", "With spin–orbit coupling a gap in r²SCAN+U+rVV10 is usually too narrow, so it needn't be nearer the real one than the gap without.", "r²SCAN+U+rVV10 can choose the wrong magnetic order, or give one to a crystal that really has none."], "structure": {"cell": {"a": 9.253, "b": 3.98, "c": 14.958}, "sites": [["Tl", "4c", 0.0574, 0.25, 0.1717], ["Fe", "4c", 0.3398, 0.25, 0.9464], ["Br", "4c", 0.2252, 0.25, 0.7929], ["Br", "4c", 0.3256, 0.25, 0.5041], ["Br", "4c", 0.4743, 0.25, 0.1015]], "relaxed_in": "r²SCAN+U+rVV10 (U = 2.5 eV on Fe)", "starting_structure": "a calculated one from the Materials Project"}, "values": {"has_imaginary_modes": false, "highest_frequency_cm-1": 229, "optical_frequencies_at_gamma_cm-1": [25, 28, 30, 30, 35, 39, 40, 40, 40, 40, 43, 49, 54, 54, 57, 60, 62, 66, 67, 77, 80, 80, 81, 81, 81, 84, 85, 91, 91, 93, 93, 93, 94, 97, 107, 109, 113, 114, 123, 124, 127, 141, 141, 150, 150, 152, 152, 152, 153, 160, 164, 169, 170, 202, 208, 216, 227], "highest_longitudinal_frequency_at_gamma_cm-1": 229, "frequencies_at_zone_boundary_cm-1": {"q = (0, 0, 1/2)": [15, 15, 17, 17, 29, 29, 34, 34, 36, 36, 40, 40, 41, 41, 49, 49, 60, 60, 64, 64, 66, 66, 80, 80, 82, 82, 83, 83, 84, 84, 91, 91, 93, 93, 94, 94, 102, 102, 112, 112, 119, 119, 126, 126, 141, 141, 150, 150, 151, 151, 154, 154, 162, 162, 170, 170, 212, 212, 229, 229], "q = (1/2, 0, 0)": [20, 20, 28, 28, 28, 28, 32, 32, 35, 35, 40, 40, 44, 44, 52, 52, 59, 59, 61, 61, 65, 65, 77, 77, 81, 81, 82, 82, 84, 84, 89, 89, 91, 91, 97, 97, 103, 103, 108, 108, 124, 124, 127, 127, 144, 144, 147, 147, 150, 150, 155, 155, 164, 164, 184, 184, 206, 206, 219, 219], "q = (1/2, 0, 1/2)": [23, 23, 26, 26, 30, 30, 30, 30, 34, 34, 40, 40, 50, 50, 51, 51, 60, 60, 60, 60, 61, 61, 77, 77, 82, 82, 82, 82, 84, 84, 89, 89, 91, 91, 97, 97, 103, 103, 108, 108, 124, 124, 129, 129, 144, 144, 147, 147, 150, 150, 155, 155, 165, 165, 177, 177, 214, 214, 215, 215], "q = (0, 1/2, 0)": [29, 29, 33, 33, 34, 34, 37, 37, 38, 38, 52, 52, 71, 71, 73, 73, 77, 77, 79, 79, 81, 81, 83, 83, 89, 89, 96, 96, 97, 97, 98, 98, 99, 99, 102, 102, 103, 103, 107, 107, 124, 124, 126, 126, 140, 140, 140, 140, 149, 149, 151, 151, 169, 169, 170, 170, 204, 204, 204, 204], "q = (0, 1/2, 1/2)": [29, 29, 31, 31, 34, 34, 38, 38, 38, 38, 53, 53, 71, 71, 73, 73, 77, 77, 79, 79, 79, 79, 84, 84, 91, 91, 94, 94, 97, 97, 98, 98, 100, 100, 102, 102, 104, 104, 107, 107, 124, 124, 125, 125, 139, 139, 140, 140, 150, 150, 151, 151, 169, 169, 170, 170, 204, 204, 205, 205], "q = (1/2, 1/2, 0)": [31, 31, 31, 31, 37, 37, 37, 37, 45, 45, 45, 45, 71, 71, 71, 71, 76, 76, 76, 76, 81, 81, 81, 81, 94, 94, 94, 94, 96, 96, 96, 96, 102, 102, 102, 102, 107, 107, 107, 107, 126, 126, 126, 126, 139, 139, 139, 139, 151, 151, 151, 151, 169, 169, 169, 169, 204, 204, 204, 204], "q = (1/2, 1/2, 1/2)": [31, 31, 31, 31, 36, 36, 36, 36, 45, 45, 45, 45, 72, 72, 72, 72, 76, 76, 76, 76, 81, 81, 81, 81, 94, 94, 94, 94, 96, 96, 96, 96, 102, 102, 102, 102, 106, 106, 106, 106, 126, 126, 126, 126, 139, 139, 139, 139, 151, 151, 151, 151, 169, 169, 169, 169, 204, 204, 204, 204]}, "dispersion_cm-1": {"(ζ, 0, 0)": {"ζ = 0": [0, 0, 0, 25, 28, 30, 30, 35, 40, 40, 40, 40, 41, 49, 49, 54, 56, 57, 60, 62, 66, 67, 80, 80, 81, 81, 81, 84, 85, 89, 91, 91, 93, 93, 93, 94, 97, 109, 111, 113, 115, 123, 124, 127, 141, 141, 149, 150, 151, 152, 152, 153, 164, 169, 170, 185, 202, 208, 216, 229], "ζ = 1/4*": [13, 16, 20, 25, 29, 29, 32, 34, 36, 37, 39, 40, 41, 49, 50, 55, 58, 58, 61, 61, 63, 63, 79, 80, 82, 82, 83, 84, 85, 85, 89, 90, 91, 92, 96, 96, 98, 107, 109, 111, 119, 125, 125, 128, 142, 142, 149, 149, 150, 151, 154, 155, 162, 167, 177, 186, 203, 208, 217, 225], "ζ = 1/2": [20, 20, 28, 28, 28, 28, 32, 32, 35, 35, 40, 40, 44, 44, 52, 52, 59, 59, 61, 61, 65, 65, 77, 77, 81, 81, 82, 82, 84, 84, 89, 89, 91, 91, 97, 97, 103, 103, 108, 108, 124, 124, 127, 127, 144, 144, 147, 147, 150, 150, 155, 155, 164, 164, 184, 184, 206, 206, 219, 219]}, "(0, ζ, 0)": {"ζ = 0": [0, 0, 0, 25, 28, 30, 30, 35, 39, 40, 40, 40, 43, 45, 49, 54, 54, 57, 60, 62, 66, 67, 77, 80, 80, 81, 81, 84, 85, 88, 91, 91, 93, 93, 93, 94, 97, 107, 109, 113, 114, 123, 124, 127, 141, 149, 150, 151, 152, 152, 153, 160, 164, 169, 170, 178, 202, 208, 216, 227], "ζ = 1/4*": [29, 30, 30, 33, 34, 35, 38, 41, 42, 43, 46, 46, 53, 54, 57, 60, 62, 62, 69, 70, 76, 79, 81, 82, 84, 85, 86, 87, 92, 94, 95, 95, 96, 98, 104, 104, 107, 109, 115, 115, 119, 122, 123, 123, 143, 144, 147, 149, 152, 152, 152, 153, 160, 162, 167, 177, 202, 206, 210, 211], "ζ = 1/2": [29, 29, 33, 33, 34, 34, 37, 37, 38, 38, 52, 52, 71, 71, 73, 73, 77, 77, 79, 79, 81, 81, 83, 83, 89, 89, 96, 96, 97, 97, 98, 98, 99, 99, 102, 102, 103, 103, 107, 107, 124, 124, 126, 126, 140, 140, 140, 140, 149, 149, 151, 151, 169, 169, 170, 170, 204, 204, 204, 204]}, "(0, 0, ζ)": {"ζ = 0": [0, 0, 0, 25, 28, 30, 31, 35, 39, 40, 40, 40, 41, 43, 52, 54, 54, 60, 62, 65, 66, 67, 77, 80, 81, 81, 81, 84, 85, 89, 91, 91, 93, 93, 93, 94, 97, 107, 109, 113, 114, 123, 124, 127, 141, 141, 149, 150, 151, 152, 152, 153, 160, 164, 169, 170, 208, 216, 227, 227], "ζ = 1/4*": [8, 9, 15, 22, 24, 32, 33, 35, 38, 39, 40, 40, 40, 41, 48, 51, 60, 60, 62, 65, 66, 66, 78, 80, 81, 81, 82, 84, 85, 87, 91, 91, 93, 93, 93, 94, 99, 105, 111, 113, 115, 122, 125, 127, 141, 141, 149, 150, 151, 151, 153, 154, 160, 163, 169, 170, 210, 215, 228, 228], "ζ = 1/2": [15, 15, 17, 17, 29, 29, 34, 34, 36, 36, 40, 40, 41, 41, 49, 49, 60, 60, 64, 64, 66, 66, 80, 80, 82, 82, 83, 83, 84, 84, 91, 91, 93, 93, 94, 94, 102, 102, 112, 112, 119, 119, 126, 126, 141, 141, 150, 150, 151, 151, 154, 154, 162, 162, 170, 170, 212, 212, 229, 229]}}, "density_of_states": {"bin_width_cm-1": 20, "percent_of_modes": [1, 14, 10, 12, 19, 11, 7, 12, 6, 0, 6, 0]}, "mean_frequency_cm-1": 99, "mean_frequency_by_element_cm-1": {"Tl": 42, "Fe": 144, "Br": 104}, "debye_temperature_of_the_mean_frequency_K": 191, "widest_gap_cm-1": 16, "branch_groups": [{"branches": 44, "range_cm-1": [0, 129], "kinetic_energy_percent": {"Br": 64, "Tl": 27}}, {"branches": 12, "range_cm-1": [136, 186], "kinetic_energy_percent": {"Br": 58, "Fe": 42}}, {"branches": 4, "range_cm-1": [202, 229], "kinetic_energy_percent": {"Fe": 73, "Br": 27}}], "zero_point_energy_meV_per_atom": 18.5, "vibrational_free_energy_meV_per_atom": {"50 K": 17, "100 K": 8, "200 K": -24, "298 K": -67, "600 K": -245, "1000 K": -541}, "vibrational_entropy_J_per_K_mol_atoms": {"50 K": 10.0, "100 K": 22.1, "200 K": 37.7, "298 K": 47.3, "600 K": 64.5, "1000 K": 77.2}, "isochoric_heat_capacity_J_per_K_mol_atoms": {"50 K": 13.8, "100 K": 20.6, "200 K": 23.7, "298 K": 24.4, "600 K": 24.8, "1000 K": 24.9}, "isochoric_specific_heat_at_298_K_J_per_g_K": 0.244, "mean_on_site_force_constant_N_per_m": {"Tl": 25, "Fe": 77, "Br": 57}, "rms_displacement_along_one_axis_at_298_K_Å": {"Tl": 0.167, "Fe": 0.126, "Br": 0.129}, "rms_displacement_along_one_axis_at_0_K_Å": {"Tl": 0.047, "Fe": 0.052, "Br": 0.049}, "rms_displacement_by_axis_at_298_K_Å": {"Tl": {"a": 0.183, "b": 0.156, "c": 0.162}, "Fe": {"a": 0.132, "b": 0.116, "c": 0.129}, "Br": {"a": 0.135, "b": 0.124, "c": 0.128}}}, "ground_state": {"method": "r²SCAN+U+rVV10", "program": "dft", "energy_above_hull_meV_per_atom": 0, "magnetic_order": "antiferromagnetic"}, "notes_on_the_results": {"notes": ["The zone's boundary is listed only where a wave doubles the cell. The softest mode there has 50% of its kinetic energy on Tl and 41% on Br, and moves the atoms mostly along a. Tl moves furthest.", "The forces are those of its calculated antiferromagnetic order at 0 K."]}, "run_times": {"this_property": ["r²SCAN+U+rVV10 single point, 83 runs (spin-polarised): from 42 s (20 atoms, 48 k-points) to 3.4 min (40 atoms, 24 k-points) on 16 vCPUs (AMD EPYC), summing to 3.0 h.", "PBEsol+U single point, 4 runs (20 atoms, spin-polarised): from 17 s (12 k-points, light settings) to 33 s (20 k-points) on 4 vCPUs (AMD EPYC), summing to 90 s.", "PBEsol+U search for the lowest filling of the orbitals, 2 runs (20 atoms, 6 k-points, spin-polarised, light settings): 15 to 66 s each on 4 vCPUs (AMD EPYC).", "PBEsol+U relaxation, 2 runs (20 atoms, spin-polarised): 25 s (20 k-points, 6 steps) and 29 s (72 k-points, 2 steps) on 16 vCPUs (AMD EPYC).", "PBEsol+U single point with band energies, 3 runs (20 atoms, 72 k-points, spin-polarised): from 18 s (bands at 10 k-points) to 31 s (bands at 48 k-points) on 16 vCPUs (AMD EPYC), summing to 67 s.", "PBEsol+U DFPT permittivity and Born charges with their ground state (20 atoms, 36 k-points, 288-point k-mesh for the field's response in a reduced basis, spin-polarised): 5.5 min on 32 vCPUs (AMD EPYC).", "phonopy, phonon spectrum and thermal properties from given force constants (20 atoms): 3 s on 4 vCPUs (AMD EPYC).", "phonopy, phonon density of states from given force constants (20 atoms): 2 s on 4 vCPUs (AMD EPYC).", "phonopy, phonon dispersion from given force constants (20 atoms): 2 s on 4 vCPUs (AMD EPYC).", "Together these used 52 vCPU-hours."]}}